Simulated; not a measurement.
{"formula": "Y2TiO5", "space_group": "Pnma", "property": "electronic permittivity and Born charges", "method": {"name": "HSE06 perturbation theory, with the ions held, on the structure from r²SCAN", "program": "dft", "known_error": "In our tests of HSE06 on 19 crystals without moments, the electronic permittivity was typically 2% from the measured one, and at worst 35% too low."}, "notes": ["The indices and the reflectance, at normal incidence, hold well below the gap and above the vibrations, and the polarisability is by Clausius and Mossotti's relation. A single permittivity is a mean over directions, and the single index and the reflectance follow from the mean electronic permittivity. The principal indices are listed lowest first, and the birefringence is their spread.", "Tensors have x along a and y in the plane of a and b, and a Born tensor is that of the atom at its site's listed position, with a row for each direction of the field. An element's sites are numbered in the structure's order.", "The structure's stability wasn't tested in HSE06.", "The remaining notes are on the crystal's structure and ground state.", "In a wide-gap oxide of Ti, V, Nb, Ta, Mo or W, the gap in r²SCAN is typically 0 to 15% below the measured edge of absorption, by our tests."], "structure": {"cell": {"a": 10.342, "b": 3.687, "c": 11.242}, "sites": [["Y", "4c", 0.1157, 0.25, 0.2231], ["Y", "4c", 0.1362, 0.25, 0.5564], ["Ti", "4c", 0.1737, 0.25, 0.8809], ["O", "4c", 0.0065, 0.25, 0.8459], ["O", "4c", 0.2249, 0.25, 0.043], ["O", "4c", 0.2561, 0.25, 0.7299], ["O", "4c", 0.2652, 0.25, 0.3837], ["O", "4c", 0.4944, 0.25, 0.1052]], "relaxed_in": "r²SCAN", "starting_structure": "a calculated one from the Materials Project"}, "values": {"electronic_permittivity": 3.84, "refractive_index": 1.96, "principal_refractive_indices": [1.945, 1.963, 1.971], "birefringence": 0.026, "reflectance_below_the_gap": 0.105, "electronic_polarisability_Å3_per_formula_unit": 12.4, "electronic_permittivity_tensor": [[3.78, 0, 0], [0, 3.88, 0], [0, 0, 3.85]], "born_charges_e": [{"site": "Y1", "mean": 3.95, "tensor": [[4.14, 0, 0.07], [0, 3.76, 0], [-0.34, 0, 3.96]]}, {"site": "Y2", "mean": 3.7, "tensor": [[3.75, 0, 0.26], [0, 3.78, 0], [-0.06, 0, 3.59]]}, {"site": "Ti", "mean": 4.46, "tensor": [[3.73, 0, 0.14], [0, 5.06, 0], [0.44, 0, 4.59]]}, {"site": "O1", "mean": -2.22, "tensor": [[-3.54, 0, -0.77], [0, -1.79, 0], [-0.76, 0, -1.34]]}, {"site": "O2", "mean": -2.53, "tensor": [[-1.87, 0, -0.15], [0, -2.19, 0], [-0.31, 0, -3.55]]}, {"site": "O3", "mean": -2.5, "tensor": [[-2.16, 0, 0.38], [0, -2.31, 0], [0.38, 0, -3.02]]}, {"site": "O4", "mean": -2.45, "tensor": [[-1.58, 0, -0.05], [0, -3.99, 0], [0.1, 0, -1.76]]}, {"site": "O5", "mean": -2.41, "tensor": [[-2.46, 0, -0.07], [0, -2.31, 0], [-0.38, 0, -2.47]]}]}, "ground_state": {"method": "r²SCAN", "program": "dft", "energy_above_hull_meV_per_atom": 0, "magnetic_order": "none"}, "run_times": {"this_property": ["HSE06 single point (32 atoms, 6 k-points): 2.0 min on 16 vCPUs (AMD EPYC).", "HSE06 DFPT permittivity and Born charges with their ground state (32 atoms, 6 k-points): 10 min on 16 vCPUs (AMD EPYC).", "Together these used 3.2 vCPU-hours."]}}